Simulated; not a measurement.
{"material": "ZrTe₃ on Ge(110)", "family": "metallic compounds on silicon and germanium", "design": {"semiconductor": "Ge", "face": "(110)", "contact": "ZrTe3"}, "name": "ZrTe₃ on Ge(110)", "semiconductor": "Ge", "semiconductor_face": "(110)", "contact": "ZrTe3", "contact_structure": "relaxed from COD 1559502", "contact_space_group": "P2_1/m", "spin": "none, so any magnetic order is left out", "terminating_element": null, "segregated_element": null, "method": "Periodic cells of alternating semiconductor and contact, each with two interfaces and its own orientation of the contact, which takes the strain. The learned potential PET-MAD chose each cell's endings and arrangement. Our DFT code then relaxed all but the semiconductor's middle in r²SCAN (PAW, 480 eV). A barrier joins r²SCAN's Fermi level to the bulk's HSE06 band edges through the electrostatic potential in that middle, with spin–orbit coupling in the valence edge. It and the interface energy are means of the cell's two interfaces. The interface energy is against the bulk semiconductor and the strained contact, whose strain energy is the learned potential's, at the chemical potentials given, which are in the middle of any range that is left free, and against the pure element for any added atoms. That with no reservoir has each cell at the potentials that favour it least, of those that the two crystals allow. A relaxation has settled once its forces are under 0.12 eV/Å and the next step promises under 0.03 eV, or once they are under 0.35 eV/Å and two steps have gained under 0.03 eV.", "check_against_measurements": {"summary": "This method failed its comparison with measurements on such contacts. Against published barriers of 12 compound contacts on Si and Ge, half of them sputtered nitrides and most with one reading, it was 0.30 eV off (root mean square). The difference between two contacts was 0.36 eV off, which is worse than the 0.26 eV of predicting none, and had the right sign in only 7 of 18 pairs that differ by 0.2 eV or more. Three of the nitrides, including the worst miss, had an amorphous layer at the interface, which the calculation lacks, but it fails without them too. SiGe and interface energies are unchecked. So these values are this method's, and aren't known to be a real contact's.", "properties": {}}, "known_limit": "In the comparison with measurements, six of the seven contacts on Ge whose electron barriers were calculated under 0.35 eV measure 0.49 to 0.60 eV. So a low calculated electron barrier on Ge, or a high one for holes, is probably not a real contact's.", "notes": ["every interface is clean and at 0 K; the search lets the outer 3 to 4 Å of each crystal mix, which for a reactive metal can take up most or all of the contact, as that may be only 11 Å thick", "the search is short and can miss the lowest arrangement, and the barriers have no image lowering or band bending", "the k-mesh is shifted to leave out the zone's centre, so states at a band's very edge aren't sampled; a negative barrier means that the Fermi level lies in the band, and its size is rough", "VASP supplied the band edges' small steps from the k-mesh to the true extrema, and the spin–orbit shift"], "caution": "Some of these results are doubtful; see the notes after them.", "electron_barrier_eV": 0.69, "hole_barrier_eV": -0.03, "hse06_band_gap_eV": 0.65, "interface_energy_J_per_m2": 0.77, "interface_energy_with_no_reservoir_J_per_m2": 1.44, "values_are": "means over the cells", "cells_without_a_result": 0, "barrier_standard_error_eV": 0.1, "barrier_standard_error_is": "from the 0.14 eV by which such a contact's cells usually scatter", "chemical_potentials_against_the_elements_eV": {"Ge": 0.0, "Zr": -1.65, "Te": -0.55}, "cells": [{"contact_face": "(001)", "contact_strains_percent": [0.4, -5.0], "area_angstrom2": 45.6, "formula": "Ge54Te18Zr8", "electron_barrier_eV": 0.71, "hole_barrier_eV": -0.05, "interface_energy_J_per_m2": 0.66, "rough_electron_barriers_at_the_semiconductors_upper_and_lower_faces_from_the_field_in_its_middle_eV": [0.83, 0.58], "k_mesh": [4, 4, 1], "largest_force_eV_per_angstrom": 0.094, "relaxation_settled": true, "thickest_mixed_layer_angstrom": 0.0, "contact_atoms": 26, "contact_atoms_over_3.6_angstrom_from_the_semiconductors": 18, "structure_from_the_learned_potential": {"lattice_angstrom": [[4.013, 5.676, 0.0], [-4.013, 5.676, 0.0], [2.002, -1.731, 43.532]], "species": ["Te", "Te", "Zr", "Zr", "Te", "Te", "Ge", "Ge", "Ge", "Ge", "Ge", "Ge", "Ge", "Ge", "Ge", "Ge", "Ge", "Ge", "Ge", "Ge", "Ge", "Ge", "Ge", "Ge", "Ge", "Ge", "Ge", "Ge", "Ge", "Ge", "Ge", "Ge", "Ge", "Ge", "Ge", "Ge", "Ge", "Ge", "Ge", "Ge", "Ge", "Ge", "Ge", "Ge", "Ge", "Ge", "Ge", "Ge", "Ge", "Ge", "Ge", "Ge", "Ge", "Ge", "Ge", "Ge", "Ge", "Ge", "Ge", "Ge", "Zr", "Zr", "Te", "Te", "Te", "Te", "Zr", "Zr", "Te", "Te", "Te", "Te", "Te", "Te", "Te", "Te", "Zr", "Zr", "Te", "Te"], "cartesian_positions_angstrom": [[-0.001, 2.746, -16.19], [-0.001, 8.422, -16.19], [0.004, 5.533, -15.098], [0.004, 11.209, -15.098], [2.01, 6.762, -13.545], [-2.004, 6.762, -13.545], [-0.002, 4.362, -12.374], [-0.002, 10.038, -12.374], [-2.008, 3.029, -11.802], [2.006, 3.029, -11.802], [0.003, 5.665, -10.176], [0.003, -0.01, -10.175], [2.01, 7.097, -9.957], [-2.003, 7.097, -9.957], [0.001, 9.966, -8.085], [0.001, 4.291, -8.084], [-2.006, 2.86, -7.992], [2.007, 2.86, -7.992], [-2.007, 7.095, -6.02], [2.007, 7.095, -6.02], [-4.013, 5.676, -6.02], [0.0, 5.676, -6.02], [0.0, 9.932, -4.013], [0.0, 4.257, -4.013], [-2.007, 8.514, -4.013], [-2.007, 2.838, -4.013], [-2.007, 7.095, -2.007], [2.007, 7.095, -2.007], [-4.013, 5.676, -2.007], [0.0, 5.676, -2.007], [0.0, 9.932, 0.0], [0.0, 4.257, 0.0], [-2.007, 8.514, 0.0], [-2.007, 2.838, 0.0], [-2.007, 7.095, 2.007], [2.007, 7.095, 2.007], [-4.013, 5.676, 2.007], [0.0, 5.676, 2.007], [0.0, 9.932, 4.013], [0.0, 4.257, 4.013], [-2.007, 8.514, 4.013], [-2.007, 2.838, 4.013], [-2.007, 7.095, 6.02], [2.007, 7.095, 6.02], [-4.013, 5.676, 6.02], [0.0, 5.676, 6.02], [-2.008, 2.842, 8.018], [2.005, 2.842, 8.018], [-0.002, 4.27, 8.054], [-0.002, 9.945, 8.054], [2.004, 7.1, 10.017], [-2.01, 7.1, 10.017], [4.01, 5.663, 10.099], [-0.003, 5.663, 10.099], [-2.008, 2.893, 11.992], [2.005, 2.893, 11.992], [-0.0, 10.058, 12.233], [-0.0, 4.383, 12.233], [1.991, 6.726, 13.57], [-2.022, 6.726, 13.57], [-0.008, 11.085, 14.863], [-0.008, 5.41, 14.863], [-0.002, 8.224, 15.806], [-0.002, 2.548, 15.806], [-2.017, 5.362, 17.01], [1.996, 5.362, 17.01], [2.002, 8.211, 18.186], [-2.011, 8.211, 18.186], [-0.008, 1.134, 19.819], [-0.008, 6.81, 19.819], [-0.0, 9.587, 19.869], [-0.0, 3.912, 19.869], [-2.008, 5.349, 23.39], [2.006, 5.349, 23.39], [2.003, 8.137, 23.422], [-2.01, 8.137, 23.422], [-0.003, 1.063, 25.074], [-0.003, 6.739, 25.074], [-0.004, 9.561, 26.282], [-0.004, 3.886, 26.282]]}, "structure_relaxed_in_r2scan": {"lattice_angstrom": [[4.013, 5.676, 0.0], [-4.013, 5.676, 0.0], [2.005, -1.752, 43.477]], "species": ["Te", "Te", "Zr", "Zr", "Te", "Te", "Ge", "Ge", "Ge", "Ge", "Ge", "Ge", "Ge", "Ge", "Ge", "Ge", "Ge", "Ge", "Ge", "Ge", "Ge", "Ge", "Ge", "Ge", "Ge", "Ge", "Ge", "Ge", "Ge", "Ge", "Ge", "Ge", "Ge", "Ge", "Ge", "Ge", "Ge", "Ge", "Ge", "Ge", "Ge", "Ge", "Ge", "Ge", "Ge", "Ge", "Ge", "Ge", "Ge", "Ge", "Ge", "Ge", "Ge", "Ge", "Ge", "Ge", "Ge", "Ge", "Ge", "Ge", "Zr", "Zr", "Te", "Te", "Te", "Te", "Zr", "Zr", "Te", "Te", "Te", "Te", "Te", "Te", "Te", "Te", "Zr", "Zr", "Te", "Te"], "cartesian_positions_angstrom": [[-0.001, 2.78, -16.138], [-0.001, 8.456, -16.138], [0.001, 5.544, -15.08], [0.001, 11.22, -15.08], [2.007, 6.776, -13.536], [-2.006, 6.776, -13.536], [0.001, 4.355, -12.341], [0.001, 10.03, -12.341], [-2.006, 3.044, -11.751], [2.007, 3.044, -11.751], [0.001, 5.65, -10.156], [0.001, -0.025, -10.156], [2.008, 7.075, -9.95], [-2.005, 7.075, -9.95], [0.0, 9.956, -8.071], [0.0, 4.28, -8.071], [-2.006, 2.852, -7.988], [2.007, 2.852, -7.988], [-2.007, 7.095, -6.02], [2.007, 7.095, -6.02], [-4.013, 5.676, -6.02], [0.0, 5.676, -6.02], [0.0, 9.932, -4.013], [0.0, 4.257, -4.013], [-2.007, 8.514, -4.013], [-2.007, 2.838, -4.013], [-2.007, 7.095, -2.007], [2.007, 7.095, -2.007], [-4.013, 5.676, -2.007], [0.0, 5.676, -2.007], [0.0, 9.932, 0.0], [0.0, 4.257, 0.0], [-2.007, 8.514, 0.0], [-2.007, 2.838, 0.0], [-2.007, 7.095, 2.007], [2.007, 7.095, 2.007], [-4.013, 5.676, 2.007], [0.0, 5.676, 2.007], [0.0, 9.932, 4.013], [0.0, 4.257, 4.013], [-2.007, 8.514, 4.013], [-2.007, 2.838, 4.013], [-2.007, 7.095, 6.02], [2.007, 7.095, 6.02], [-4.013, 5.676, 6.02], [0.0, 5.676, 6.02], [-2.009, 2.842, 8.008], [2.005, 2.842, 8.008], [-0.002, 4.266, 8.047], [-0.002, 9.941, 8.047], [2.003, 7.081, 9.994], [-2.01, 7.081, 9.994], [4.01, 5.654, 10.082], [-0.004, 5.654, 10.083], [-2.011, 2.91, 11.949], [2.002, 2.91, 11.949], [-0.004, 10.05, 12.221], [-0.004, 4.375, 12.221], [2.001, 6.751, 13.536], [-2.012, 6.751, 13.536], [-0.008, 11.102, 14.854], [-0.008, 5.426, 14.854], [-0.012, 8.226, 15.751], [-0.012, 2.551, 15.751], [-2.014, 5.392, 17.014], [2.0, 5.392, 17.014], [1.997, 8.22, 18.188], [-2.016, 8.22, 18.188], [-0.008, 1.119, 19.764], [-0.008, 6.795, 19.764], [-0.01, 9.607, 19.843], [-0.01, 3.931, 19.843], [-2.011, 5.355, 23.368], [2.002, 5.355, 23.369], [2.005, 8.166, 23.467], [-2.008, 8.166, 23.467], [-0.002, 1.057, 25.062], [-0.002, 6.732, 25.062], [-0.003, 9.553, 26.261], [-0.003, 3.877, 26.261]]}}, {"contact_face": "(001)", "contact_strains_percent": [0.4, -5.0], "area_angstrom2": 68.3, "formula": "Ge76Te24Zr12", "electron_barrier_eV": 0.67, "hole_barrier_eV": -0.01, "interface_energy_J_per_m2": 0.87, "rough_electron_barriers_at_the_semiconductors_upper_and_lower_faces_from_the_field_in_its_middle_eV": [0.8, 0.53], "k_mesh": [4, 4, 1], "largest_force_eV_per_angstrom": 0.084, "relaxation_settled": true, "thickest_mixed_layer_angstrom": 0.0, "contact_atoms": 36, "contact_atoms_over_3.6_angstrom_from_the_semiconductors": 24, "structure_from_the_learned_potential": {"lattice_angstrom": [[4.013, 5.676, 0.0], [-8.027, 5.676, 0.0], [1.111, -2.317, 40.868]], "species": ["Te", "Te", "Te", "Te", "Te", "Te", "Zr", "Zr", "Zr", "Ge", "Ge", "Ge", "Ge", "Ge", "Ge", "Ge", "Ge", "Ge", "Ge", "Ge", "Ge", "Ge", "Ge", "Ge", "Ge", "Ge", "Ge", "Ge", "Ge", "Ge", "Ge", "Ge", "Ge", "Ge", "Ge", "Ge", "Ge", "Ge", "Ge", "Ge", "Ge", "Ge", "Ge", "Ge", "Ge", "Ge", "Ge", "Ge", "Ge", "Ge", "Ge", "Ge", "Ge", "Ge", "Ge", "Ge", "Ge", "Ge", "Ge", "Ge", "Ge", "Ge", "Ge", "Ge", "Ge", "Ge", "Ge", "Ge", "Ge", "Ge", "Ge", "Ge", "Ge", "Ge", "Ge", "Ge", "Ge", "Ge", "Ge", "Ge", "Ge", "Ge", "Ge", "Ge", "Ge", "Zr", "Zr", "Zr", "Te", "Te", "Te", "Te", "Te", "Te", "Zr", "Zr", "Zr", "Te", "Te", "Te", "Te", "Te", "Te", "Te", "Te", "Te", "Te", "Te", "Te", "Zr", "Zr", "Zr"], "cartesian_positions_angstrom": [[-2.197, 4.419, -15.284], [3.176, 6.322, -15.258], [-3.526, 8.115, -15.222], [-0.206, 7.186, -14.157], [-5.54, 5.443, -14.129], [1.153, 3.569, -14.04], [-4.13, 10.086, -13.15], [-1.607, 2.539, -13.113], [-2.817, 6.183, -13.028], [-0.672, 4.7, -11.95], [-2.142, 8.686, -11.716], [-3.777, 3.814, -11.703], [0.032, 1.101, -11.389], [-4.126, 10.058, -10.474], [-5.777, 7.588, -10.425], [-2.22, 1.943, -10.341], [-4.079, 5.726, -10.082], [0.137, 5.791, -9.97], [-2.002, 7.014, -9.919], [-6.038, 8.41, -8.068], [-1.992, 2.926, -8.068], [-4.044, 4.307, -8.04], [-4.039, 9.833, -8.01], [0.072, 4.275, -8.032], [-1.999, 8.507, -7.972], [-2.007, 7.095, -6.02], [-6.02, 7.095, -6.02], [2.007, 7.095, -6.02], [-4.013, 5.676, -6.02], [-8.027, 5.676, -6.02], [0.0, 5.676, -6.02], [-4.013, 4.257, -4.013], [-4.013, 9.932, -4.013], [0.0, 4.257, -4.013], [-2.007, 8.514, -4.013], [-6.02, 8.514, -4.013], [-2.007, 2.838, -4.013], [-2.007, 7.095, -2.007], [-6.02, 7.095, -2.007], [2.007, 7.095, -2.007], [-4.013, 5.676, -2.007], [-8.027, 5.676, -2.007], [0.0, 5.676, -2.007], [-4.013, 4.257, 0.0], [-4.013, 9.932, 0.0], [0.0, 4.257, 0.0], [-2.007, 8.514, 0.0], [-6.02, 8.514, 0.0], [-2.007, 2.838, 0.0], [-2.007, 7.095, 2.007], [-6.02, 7.095, 2.007], [2.007, 7.095, 2.007], [-4.013, 5.676, 2.007], [-8.027, 5.676, 2.007], [0.0, 5.676, 2.007], [-4.013, 4.257, 4.013], [-4.013, 9.932, 4.013], [0.0, 4.257, 4.013], [-2.007, 8.514, 4.013], [-6.02, 8.514, 4.013], [-2.007, 2.838, 4.013], [-2.007, 7.095, 6.02], [-6.02, 7.095, 6.02], [2.007, 7.095, 6.02], [-4.013, 5.676, 6.02], [-8.027, 5.676, 6.02], [0.0, 5.676, 6.02], [-4.026, 9.943, 8.031], [0.02, 4.265, 8.036], [-4.029, 4.247, 8.044], [-2.032, 8.501, 8.037], [-6.014, 8.498, 8.032], [-1.996, 2.844, 8.046], [0.049, 5.748, 10.013], [-2.067, 7.016, 10.014], [-4.004, 11.334, 10.057], [-6.037, 7.103, 10.058], [-4.082, 5.576, 10.118], [-1.946, 1.508, 10.117], [-4.027, 9.966, 12.118], [-6.017, 8.466, 12.121], [0.062, 4.619, 12.166], [-2.069, 8.144, 12.167], [-1.904, 2.927, 12.206], [-4.121, 4.163, 12.21], [-1.005, 6.376, 14.162], [0.179, 2.687, 14.158], [-2.2, 10.079, 14.158], [-3.632, 5.506, 15.189], [1.615, 7.259, 15.194], [-5.023, 9.222, 15.243], [-7.033, 6.382, 16.192], [-1.664, 8.251, 16.306], [-0.363, 4.506, 16.311], [-3.021, 3.542, 17.462], [-4.371, 7.356, 17.493], [2.346, 5.406, 17.498], [0.335, 6.858, 19.13], [-5.017, 4.968, 19.091], [1.67, 3.068, 19.16], [-2.391, 5.895, 19.181], [-3.722, 9.683, 19.21], [-1.052, 2.112, 19.146], [-0.388, 4.485, 22.744], [-1.724, 8.247, 22.766], [-7.072, 6.363, 22.746], [-3.11, 3.503, 22.768], [-4.432, 7.283, 22.778], [2.24, 5.417, 22.783], [0.243, 6.831, 24.446], [-5.09, 4.931, 24.412], [1.603, 3.041, 24.404]]}, "structure_relaxed_in_r2scan": {"lattice_angstrom": [[4.013, 5.676, 0.0], [-8.027, 5.676, 0.0], [1.139, -2.329, 40.828]], "species": ["Te", "Te", "Te", "Te", "Te", "Te", "Zr", "Zr", "Zr", "Ge", "Ge", "Ge", "Ge", "Ge", "Ge", "Ge", "Ge", "Ge", "Ge", "Ge", "Ge", "Ge", "Ge", "Ge", "Ge", "Ge", "Ge", "Ge", "Ge", "Ge", "Ge", "Ge", "Ge", "Ge", "Ge", "Ge", "Ge", "Ge", "Ge", "Ge", "Ge", "Ge", "Ge", "Ge", "Ge", "Ge", "Ge", "Ge", "Ge", "Ge", "Ge", "Ge", "Ge", "Ge", "Ge", "Ge", "Ge", "Ge", "Ge", "Ge", "Ge", "Ge", "Ge", "Ge", "Ge", "Ge", "Ge", "Ge", "Ge", "Ge", "Ge", "Ge", "Ge", "Ge", "Ge", "Ge", "Ge", "Ge", "Ge", "Ge", "Ge", "Ge", "Ge", "Ge", "Ge", "Zr", "Zr", "Zr", "Te", "Te", "Te", "Te", "Te", "Te", "Zr", "Zr", "Zr", "Te", "Te", "Te", "Te", "Te", "Te", "Te", "Te", "Te", "Te", "Te", "Te", "Zr", "Zr", "Zr"], "cartesian_positions_angstrom": [[-2.224, 4.448, -15.269], [3.164, 6.309, -15.241], [-3.57, 8.126, -15.191], [-0.24, 7.202, -14.152], [-5.578, 5.448, -14.093], [1.121, 3.6, -14.001], [-4.153, 10.092, -13.098], [-1.635, 2.555, -13.146], [-2.861, 6.204, -13.007], [-0.737, 4.659, -11.883], [-2.147, 8.723, -11.683], [-3.747, 3.803, -11.668], [-0.034, 1.149, -11.388], [-4.035, 10.133, -10.436], [-5.805, 7.54, -10.415], [-2.234, 1.926, -10.327], [-4.1, 5.7, -10.038], [0.118, 5.793, -9.953], [-2.018, 7.012, -9.907], [-6.024, 8.428, -8.075], [-1.984, 2.902, -8.065], [-4.017, 4.284, -8.01], [-4.021, 9.833, -7.996], [0.072, 4.27, -8.023], [-1.986, 8.504, -7.964], [-2.007, 7.095, -6.02], [-6.02, 7.095, -6.02], [2.007, 7.095, -6.02], [-4.013, 5.676, -6.02], [-8.027, 5.676, -6.02], [0.0, 5.676, -6.02], [-4.013, 4.257, -4.013], [-4.013, 9.932, -4.013], [0.0, 4.257, -4.013], [-2.007, 8.514, -4.013], [-6.02, 8.514, -4.013], [-2.007, 2.838, -4.013], [-2.007, 7.095, -2.007], [-6.02, 7.095, -2.007], [2.007, 7.095, -2.007], [-4.013, 5.676, -2.007], [-8.027, 5.676, -2.007], [0.0, 5.676, -2.007], [-4.013, 4.257, 0.0], [-4.013, 9.932, 0.0], [0.0, 4.257, 0.0], [-2.007, 8.514, 0.0], [-6.02, 8.514, 0.0], [-2.007, 2.838, 0.0], [-2.007, 7.095, 2.007], [-6.02, 7.095, 2.007], [2.007, 7.095, 2.007], [-4.013, 5.676, 2.007], [-8.027, 5.676, 2.007], [0.0, 5.676, 2.007], [-4.013, 4.257, 4.013], [-4.013, 9.932, 4.013], [0.0, 4.257, 4.013], [-2.007, 8.514, 4.013], [-6.02, 8.514, 4.013], [-2.007, 2.838, 4.013], [-2.007, 7.095, 6.02], [-6.02, 7.095, 6.02], [2.007, 7.095, 6.02], [-4.013, 5.676, 6.02], [-8.027, 5.676, 6.02], [0.0, 5.676, 6.02], [-4.026, 9.948, 8.029], [0.023, 4.262, 8.029], [-4.029, 4.241, 8.022], [-2.035, 8.508, 8.028], [-6.013, 8.498, 8.028], [-1.996, 2.855, 8.021], [0.046, 5.75, 10.005], [-2.061, 7.021, 10.004], [-4.008, 11.334, 10.056], [-6.034, 7.113, 10.057], [-4.083, 5.579, 10.084], [-1.946, 1.517, 10.082], [-4.001, 9.965, 12.129], [-6.045, 8.482, 12.13], [0.039, 4.679, 12.205], [-2.055, 8.092, 12.203], [-1.905, 2.918, 12.17], [-4.125, 4.175, 12.17], [-1.014, 6.38, 14.17], [0.143, 2.677, 14.158], [-2.168, 10.083, 14.16], [-3.641, 5.487, 15.214], [1.614, 7.274, 15.213], [-5.025, 9.218, 15.254], [-7.036, 6.381, 16.182], [-1.677, 8.265, 16.315], [-0.356, 4.492, 16.314], [-3.024, 3.541, 17.464], [-4.376, 7.349, 17.473], [2.341, 5.414, 17.472], [0.325, 6.863, 19.158], [-5.027, 4.979, 19.105], [1.663, 3.073, 19.157], [-2.382, 5.887, 19.214], [-3.716, 9.682, 19.21], [-1.042, 2.099, 19.16], [-0.39, 4.488, 22.719], [-1.722, 8.25, 22.746], [-7.074, 6.364, 22.73], [-3.099, 3.509, 22.771], [-4.422, 7.279, 22.779], [2.25, 5.428, 22.767], [0.244, 6.823, 24.446], [-5.085, 4.925, 24.414], [1.612, 3.051, 24.389]]}}], "notes_on_the_results": {"notes": ["at hole barriers under 0.02 eV the Fermi level is inside r²SCAN's own valence band, whose holes may hold the barrier up", "the search could add or remove atoms at the chemical potentials given, as if from a reservoir, and the interface energy includes what that gained; had the two crystals been their only source, with pure elements left over, the same cells would give 1.44 J/m², or less if those elements reacted in turn"]}, "run_times": ["structure search with the learned potential PET-MAD, 3 runs (80 to 161 atoms): 464 to 744 s each on 16 vCPUs (AMD EPYC, Intel Xeon).", "r²SCAN relaxation in our DFT code, 2 runs (80 to 112 atoms): 75 to 140 s each on 16 vCPUs (Intel Xeon).", "r²SCAN single point in our DFT code (80 atoms): 347 s on 16 vCPUs (Intel Xeon).", "r²SCAN single point in our DFT code (112 atoms): 221 s on 16 vCPUs (Intel Xeon)."]}